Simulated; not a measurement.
{"formula": "Cr2AlC", "space_group": "P6_3/mmc", "property": "the thermal expansion, the Grüneisen parameter, and the volume and bulk modulus when warm", "method": {"name": "quasi-harmonic phonons, starting from the crystal as relaxed in r²SCAN", "program": "The DFT code; the learned potential PET-OMat", "settings": {"functional": "r2SCAN", "axes": false}, "run_in": "r²SCAN", "by_quantity": ["bulk modulus: r²SCAN, Reuss's bound at 300 K", "Grüneisen parameter: r²SCAN, quasi-harmonic to first order, at 300 K", "heat capacity: r²SCAN, quasi-harmonic to first order, at constant pressure, with the electrons' part, if any, at 300 K", "linear thermal expansion: r²SCAN, quasi-harmonic to first order, at 300 K; a mean over directions", "mean linear thermal expansion: r²SCAN, quasi-harmonic to first order; a mean over directions"], "in_general": "Phonons at a few wavevectors are calculated with the crystal pulled and pushed, after relaxing it in the chosen functional. Grüneisen's relation gives the expansion, at the volume of 0 K. Further anharmonicity and magnetic disorder are left out. For 50 simple crystals at 300 K, PBEsol and r²SCAN were typically 5–10% off measurement, and one time in ten a quarter off (Adachi, 2009; Corruccini and Gniewek, 1961; others). The DFT code gives the forces and stresses. Our own scripts take the compliance and the phonons by finite differences, and sum over the modes. Learned potentials, on structures that they relaxed, usually guide the choice of wavevectors and swelling.", "caveats": ["Learned potentials only chose its wavevectors and screened its stability.", "This first-order formula was chosen here over the full quasi-harmonic one because it matched measured expansions better, and this crystal may have been among those compared."]}, "notes": ["Thermal expansion, quasi-harmonic to first order, in the DFT code with r²SCAN. The phonons are frozen waves at 2 special wavevectors, in supercells of up to 32 atoms, with the crystal pulled and pushed by up to 0.8%. The wavevectors were chosen by the learned potential PET-OMat, which gives 8.8 × 10⁻⁶/K for the mean coefficient, on a structure that the potential relaxed and DFT didn't. In our tests such a set typically missed a denser one's mean coefficient by 1%, and one time in ten by 4%."], "structure": {"cell": {"a": 2.852, "c": 12.795}, "sites": [["Cr", "4f", "1/3", "2/3", 0.5857], ["Al", "2c", "1/3", "2/3", 0.25], ["C", "2a", 0, 0, 0]], "relaxed_in": "r²SCAN", "starting_structure": "a calculated one from the Materials Project"}, "values": {"mean_linear_thermal_expansion_at_300_K_by_r²SCAN_in_10⁻⁶/K": 9.3, "mean_linear_thermal_expansion_from_300_to_1000_K_by_r²SCAN_in_10⁻⁶/K": 11.1, "mean_Grüneisen_parameter_at_300_K_by_r²SCAN": 1.51, "thermal_pressure_coefficient_at_300_K_by_r²SCAN_in_MPa/K": 4.36, "Reuss_bulk_modulus_at_300_K_by_r²SCAN_in_GPa": "152.7 (and 161.1 at 0 K without vibrations)", "heat_capacity_at_constant_pressure_at_300_K_by_r²SCAN_in_J/(K·mol_of_atoms)": 20.0, "volume_at_300_K_with_vibrations_by_r²SCAN_in_Å³_per_atom": "11.42 (and 11.27 without them)", "mean_linear_thermal_expansion_at_300_K_in_the_full_quasi-harmonic_approximation_by_r²SCAN_in_10⁻⁶/K": 9.7, "share_of_the_positive_part_of_the_expansion_at_300_K_that_modes_with_a_negative_Grüneisen_parameter_cancel_by_r²SCAN_in_%": 0}, "notes_on_the_results": {"notes": ["At 300 K the mean linear coefficient is 9.3 × 10⁻⁶/K. The mean coefficient is 3.3 at 100 K, 7.4 at 200 K, 10.3 at 400 K, 10.9 at 500 K, 11.4 at 700 K, 11.8 at 1000 K and 12.0 at 1300 K, and averages 11.1 from 300 to 1000 K. The modes and the stiffness are kept as at 0 K, so a real crystal's coefficient usually rises further when hot.", "At 300 K the coefficient is the mean Grüneisen parameter, 1.51, times the heat capacity, 2.88 J/(K cm³), over three times the bulk modulus, 155.6 GPa by Reuss's bound, all at the volume that zero-point motion gives at 0 K. The first two multiply to the thermal pressure coefficient, by which the pressure rises at fixed volume: 4.36 MPa/K. The full quasi-harmonic approximation, which lets the crystal soften as it swells and here, as a simplification, takes each frequency as a straight line in the strain, gives 9.7 × 10⁻⁶/K, which is no surer.", "The lowest third of the modes, at 206 cm⁻¹ on average and with 74% of their kinetic energy on Cr, have a Grüneisen parameter of 1.58, and add 3.8 × 10⁻⁶/K to the mean coefficient. For the middle third (299 cm⁻¹, 51% on Cr) those are 1.52 and 3.3, and for the highest (557 cm⁻¹, 70% on C) 1.44 and 2.1. In our test, a finer set of wavevectors typically moved such a parameter by under 0.1, but by up to 0.4, and a frequency by up to 6%. The electrons add 0.1 × 10⁻⁶/K to the mean coefficient. No mode at these wavevectors has a negative Grüneisen parameter.", "Zero-point motion changes the static crystal's volume by +0.88%, and warming to 300 K by a further +0.45%, which makes 11.42 Å³ per atom. That takes the bulk modulus from the static crystal's 161.1 GPa to 152.7. The heat capacity at 300 K is 19.7 J/(K·mol of atoms) at constant volume, and 20.0 at constant pressure. Of each, 0.3 is the electrons'.", "The calculated modes' frequencies follow, in cm⁻¹ at the volume of 0 K, with each one's Grüneisen parameter under an even pressure in brackets. At q = (1/4, 0, 0), which stands for 50.0% of the zone: 146 (1.25), 150 (1.42), 160 (1.21), 171 (1.47), 183 (1.74), 195 (1.66), 212 (1.91), 218 (2.03), 247 (1.58), 248 (1.56), 253 (1.66), 268 (1.36), 286 (1.69), 293 (1.71), 296 (1.73), 337 (1.99), 347 (1.31), 365 (1.43), 583 (1.61), 588 (1.58), 625 (1.59), 627 (1.58), 660 (0.94), 660 (0.95). At q = (1/4, 1/4, 0), which stands for 50.0% of the zone: 209 (1.31), 225 (1.61), 228 (1.84), 230 (1.43), 236 (1.87), 239 (1.50), 273 (1.71), 276 (1.69), 282 (0.83), 289 (1.08), 300 (1.05), 305 (1.19), 325 (1.63), 330 (1.79), 336 (1.77), 338 (1.52), 349 (1.25), 360 (1.37), 572 (1.93), 572 (1.94), 632 (1.29), 633 (1.30), 670 (1.48), 674 (1.44). Here q is in the reciprocal axes of the conventional cell.", "In DFT the crystal is stable at the wavevectors that were calculated, near the volume that zero-point motion gives it, and hasn't been tested elsewhere. The electrons are smeared by 0.25 eV, which can hide an instability that comes from states near the Fermi level. The crystal is stable throughout the zone in the learned potential PET-OMat, on a structure that the potential relaxed and DFT didn't. Left out are defects, melting and other changes of phase, and any anharmonicity beyond the modes' shift with strain. The spins keep their order at 0 K, so what its loss does to the volume, which makes Invar and other magnets shrink, is left out too."], "on_the_method": {"caveats": ["The wavevectors were chosen by the learned potential PET-OMat, which gives 8.8 × 10⁻⁶/K for the mean coefficient, on a structure that the potential relaxed and DFT didn't. In our tests such a set typically missed a denser one's mean coefficient by 1%, and one time in ten by 4%.", "For the middle third (299 cm⁻¹, 51% on Cr) those are 1.52 and 3.3, and for the highest (557 cm⁻¹, 70% on C) 1.44 and 2.1. In our test, a finer set of wavevectors typically moved such a parameter by under 0.1, but by up to 0.4, and a frequency by up to 6%."]}}, "run_times": {"this_calculation": ["The learned potential PET-OMat, relaxation, and quasi-harmonic phonons in supercells (8-atom unit cell): 74 s on 4 vCPUs (Intel Xeon).", "r²SCAN single point, 34 runs (spin-polarised): from 12 s (16 atoms, 504 k-points) to 3.1 min (32 atoms, 72 k-points) on 16 vCPUs, summing to 24 min.", "Together these used 6.5 vCPU-hours."]}}